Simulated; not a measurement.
{"formula": "Sr5Ag2Au", "space_group": "I4/mcm", "property": "orbital make-up of the electronic states", "method": {"name": "r²SCAN, with Löwdin's projections of the states", "program": "our DFT code", "known_error": "In our tests on 61 crystals, our DFT code and VASP agreed within 0.05 eV on a centre and 1 point on a share nine times in ten, but another choice of orbitals often changes a share by 10 to 60% of itself, and typically moves a centre by 0.1 eV, or by 0.3 for an early metal's d and 0.7 for a metal's p."}, "notes": ["Our DFT code projects the states on free atoms' orbitals, made orthogonal by Löwdin's method, and our own script averages over energy, so counts and shares are approximate.", "A shell's centre is the mean energy of the middle 80% of its filled states, over all its element's atoms, and its marks are the means around their 10% and 90% points. Its count includes its share of the bonds, so a formally empty shell has one too.", "Energies are from the Fermi level, and states are counted down to −12 eV. A shell may have gaps between its marks, so its centre is a mean and needn't be a level. Weight in a distant band can pull a mark far out, and the centre too.", "Densities of states are of both spins, and are converged to about 5%, except beside narrow peaks and in dips. Those at the Fermi level are averaged over about 0.1 eV, so beside a steep edge they take in its tail.", "The rest of the states lies in shells that aren't named, such as most elements' outer s, or in no orbital, as between the atoms. Most metals' empty p shells aren't projected on, so their neighbours' counts and shares take in part of that weight.", "The empty d shell of Sr is projected on for the shares, and not for the counts.", "The d shell of Sr is wide enough to take in part of the neighbours' states, so its weight at the Fermi level can be too high.", "These states are calculated without spin–orbit coupling, which would split Au 5d."], "structure": {"cell": {"a": 8.283, "c": 16.171}, "sites": [["Sr", "4c", 0, 0, 0], ["Sr", "16l", 0.1735, 0.6735, 0.1463], ["Ag", "8h", 0.3812, 0.8812, 0], ["Au", "4a", 0, 0, 0.25]], "relaxed_in": "r²SCAN", "starting_structure": "a calculated one from the Alexandria database"}, "values": {"filled_shells": {"Ag 4d": {"electrons_per_atom": 9.9, "centre_eV": -5.1, "lower_mark_eV": -5.6, "upper_mark_eV": -4.7}, "Au 5d": {"electrons_per_atom": 9.9, "centre_eV": -4.31, "lower_mark_eV": -4.4, "upper_mark_eV": -4.2}}, "states_at_the_fermi_level_per_eV_per_atom": 0.57, "mean_states_per_eV_per_atom_in_ranges_from_the_fermi_level": {"−1.5 to 0 eV": 0.46, "−0.3 to 0 eV": 0.55, "0 to 0.3 eV": 0.64, "0 to 1.5 eV": 0.98}, "shares_at_the_fermi_level_percent": {"Sr 4d": 66, "Ag 4d": 1, "Au 5d": 1, "the rest": 32}, "states_at_the_fermi_level_per_eV_per_atom_of_its_element": {"Sr 4d": 0.6, "Ag 4d": 0.025, "Au 5d": 0.045}}, "ground_state": {"method": "r²SCAN", "program": "our DFT code", "energy_above_hull_meV_per_atom": 27, "magnetic_order": "none"}, "notes_on_the_results": {"notes": ["Within 1.5 eV of the Fermi level the density of states, per eV and atom and averaged over about 0.1 eV, is highest (1.41) at +0.60 eV. It stays above half of that from +0.23 to +1.33 eV. Within 1.5 eV of the Fermi level it is lowest (0.21) at −1.30 eV."]}, "run_times": {"this_property": ["Our DFT code, r²SCAN single point with density of states, 2 runs (16 atoms, 5×5×5 k-mesh, 9×9×9 k-mesh for the density of states): 37 to 38 s each on 16 vCPUs (AMD EPYC).", "Of these, the runs added for the analysis of the shells (methods run: r²SCAN) used 10 vCPU-minutes.", "Of these, the runs added for the analysis of the Fermi level (methods run: r²SCAN) used 9.9 vCPU-minutes.", "A calculation may also rest on runs that weren't added for it."]}}